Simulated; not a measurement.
{"series": "Ions by the loss of NHMe from Te(NHMe)X, in the gas", "what_changes": "the ligand X", "about": "These values are gathered from the members' own records, and the series may have further members that aren't given here. A pair of members is compared in the methods that have both. The methods disagree on it if two put it in opposite orders, each by more than any stated margin, and it's otherwise too close to tell if one is within that margin. Signs are counted likewise. A percentage is null where the mean size is within the margin. Agreement between methods doesn't show that they're right.", "quantities": [{"quantity": "the threshold at 0 K of dissociative attachment, with the electron on what is lost, in eV", "methods_and_checks": ["A threshold is the least energy that an electron has to bring for the parts at rest, with no barrier or resonance calculated, and a negative one means that the step gives out energy. Single points in PySCF, in a triple-zeta basis with diffuse functions (quadruple zeta for CCSD(T)), on ωB97X-D3(BJ) structures, with a shared spin–orbit shift and, unless the value is vertical, zero-point energy. A member may never have been made. Each ion has the lowest form that any start reached. Other isomers weren't searched for, and may lie lower. Thresholds of attachment aren't checked against measurements."], "members": [{"member": "e⁻ + TeH(NHMe) → TeH + NHMe⁻ (X = H)", "ωB97M-V": 1.45, "PBE0-D3(BJ)": 1.55, "r²SCAN-D4": 1.44, "B2GP-PLYP-D3(BJ)": 1.5, "CCSD(T)": 1.46}, {"member": "e⁻ + TeMe(NHMe) → TeMe + NHMe⁻ (X = Me)", "ωB97M-V": 1.51, "PBE0-D3(BJ)": 1.6, "r²SCAN-D4": 1.48, "B2GP-PLYP-D3(BJ)": 1.56, "CCSD(T)": 1.53}, {"member": "e⁻ + TeCl(NHMe) → TeCl + NHMe⁻ (X = Cl)", "ωB97M-V": 1.75, "PBE0-D3(BJ)": 1.86, "r²SCAN-D4": 1.77, "B2GP-PLYP-D3(BJ)": 1.82, "CCSD(T)": 1.78}, {"member": "e⁻ + Te(NHMe)2 → Te(NHMe) + NHMe⁻ (X = NHMe, methylamido)", "ωB97M-V": 1.62, "PBE0-D3(BJ)": 1.67, "r²SCAN-D4": 1.54, "B2GP-PLYP-D3(BJ)": 1.64, "CCSD(T)": 1.66}, {"member": "e⁻ + Te(NHMe)(NEtMe) → Te(NEtMe) + NHMe⁻ (X = NEtMe, ethylmethylamido)", "ωB97M-V": 1.59, "PBE0-D3(BJ)": 1.61, "r²SCAN-D4": 1.48, "B2GP-PLYP-D3(BJ)": 1.59, "CCSD(T)": 1.61}], "agreement": {"margin": 0.05, "all methods": {"on_each_member's_sign": {"agree": 5, "disagree": 0}, "on_each_pair's_order": {"agree": 6, "disagree": 0, "too_close_to_tell": 4}}, "PBE0-D3(BJ) against ωB97M-V": {"on_each_member's_sign": {"agree": 5, "disagree": 0}, "on_each_pair's_order": {"agree": 7, "disagree": 0, "too_close_to_tell": 3}, "mean_difference": 0.074, "mean_absolute_difference_as_percent_of_the_mean_size": 4.7, "mean_absolute_difference_in_changes_between_members_as_percent_of_their_mean_size": 32.4}, "r²SCAN-D4 against ωB97M-V": {"on_each_member's_sign": {"agree": 5, "disagree": 0}, "on_each_pair's_order": {"agree": 6, "disagree": 0, "too_close_to_tell": 4}, "mean_difference": -0.042, "mean_absolute_difference_as_percent_of_the_mean_size": 3.2, "mean_absolute_difference_in_changes_between_members_as_percent_of_their_mean_size": 46.5}, "B2GP-PLYP-D3(BJ) against ωB97M-V": {"on_each_member's_sign": {"agree": 5, "disagree": 0}, "on_each_pair's_order": {"agree": 8, "disagree": 0, "too_close_to_tell": 2}, "mean_difference": 0.038, "mean_absolute_difference_as_percent_of_the_mean_size": 2.4, "mean_absolute_difference_in_changes_between_members_as_percent_of_their_mean_size": 23.9}, "CCSD(T) against ωB97M-V": {"on_each_member's_sign": {"agree": 5, "disagree": 0}, "on_each_pair's_order": {"agree": 9, "disagree": 0, "too_close_to_tell": 1}, "mean_difference": 0.024, "mean_absolute_difference_as_percent_of_the_mean_size": 1.5, "mean_absolute_difference_in_changes_between_members_as_percent_of_their_mean_size": 9.9}}}, {"quantity": "the threshold at 0 K of dissociative ionisation, in eV", "methods_and_checks": ["A threshold is the least energy that an electron has to bring for the parts at rest, with no barrier or resonance calculated, and a negative one means that the step gives out energy. Single points in PySCF, in a triple-zeta basis with diffuse functions (quadruple zeta for CCSD(T)), on ωB97X-D3(BJ) structures, with a shared spin–orbit shift and, unless the value is vertical, zero-point energy. A member may never have been made. Each ion has the lowest form that any start reached. Other isomers weren't searched for, and may lie lower. The check that follows covers only the members that are marked as within it. On 16 measured thresholds of dissociative ionisation (of halomethanes, three hydrides and three carbonyls), ωB97M-V is off by a mean of 0.25 eV (2.1%), which passes the limit of 3% that was set beforehand, as do its trends."], "members": [{"member": "e⁻ + TeH(NHMe) → TeH⁺ + NHMe + 2 e⁻ (X = H)", "ωB97M-V": 10.91, "PBE0-D3(BJ)": 10.88, "r²SCAN-D4": 10.74, "B2GP-PLYP-D3(BJ)": 10.84, "CCSD(T)": 10.9}, {"member": "e⁻ + TeMe(NHMe) → TeMe⁺ + NHMe + 2 e⁻ (X = Me)", "ωB97M-V": 10.26, "PBE0-D3(BJ)": 10.19, "r²SCAN-D4": 10.04, "B2GP-PLYP-D3(BJ)": 10.22, "CCSD(T)": 10.3}, {"member": "e⁻ + TeCl(NHMe) → TeCl⁺ + NHMe + 2 e⁻ (X = Cl)", "ωB97M-V": 11.03, "PBE0-D3(BJ)": 10.96, "r²SCAN-D4": 10.8, "B2GP-PLYP-D3(BJ)": 10.99, "CCSD(T)": 11.06}, {"member": "e⁻ + Te(NHMe)2 → Te(NHMe)⁺ + NHMe + 2 e⁻ (X = NHMe, methylamido)", "note": "The triplet of Te(NHMe)⁺ lies too close to its singlet to be sure of its spin. In ωB97M-V, Te(NHMe)⁺ is a mixture of spins (⟨S²⟩ is 0.38, against 0.00 for a pure singlet), and no energy is corrected for that.", "ωB97M-V": 9.78, "PBE0-D3(BJ)": 9.7, "r²SCAN-D4": 9.53, "B2GP-PLYP-D3(BJ)": 9.72, "CCSD(T)": 9.76}, {"member": "e⁻ + Te(NHMe)(NEtMe) → Te(NEtMe)⁺ + NHMe + 2 e⁻ (X = NEtMe, ethylmethylamido)", "note": "The triplet of Te(NEtMe)⁺ lies too close to its singlet to be sure of its spin. In ωB97M-V, Te(NEtMe)⁺ is a mixture of spins (⟨S²⟩ is 0.25, against 0.00 for a pure singlet), and no energy is corrected for that.", "ωB97M-V": 9.38, "PBE0-D3(BJ)": 9.25, "r²SCAN-D4": 9.04, "B2GP-PLYP-D3(BJ)": 9.26, "CCSD(T)": 9.31}], "agreement": {"margin": 0.05, "all methods": {"on_each_member's_sign": {"agree": 5, "disagree": 0}, "on_each_pair's_order": {"agree": 10, "disagree": 0}}, "PBE0-D3(BJ) against ωB97M-V": {"on_each_member's_sign": {"agree": 5, "disagree": 0}, "on_each_pair's_order": {"agree": 10, "disagree": 0}, "mean_difference": -0.076, "mean_absolute_difference_as_percent_of_the_mean_size": 0.7, "mean_absolute_difference_in_changes_between_members_as_percent_of_their_mean_size": 4.7}, "r²SCAN-D4 against ωB97M-V": {"on_each_member's_sign": {"agree": 5, "disagree": 0}, "on_each_pair's_order": {"agree": 10, "disagree": 0}, "mean_difference": -0.242, "mean_absolute_difference_as_percent_of_the_mean_size": 2.4, "mean_absolute_difference_in_changes_between_members_as_percent_of_their_mean_size": 8.4}, "B2GP-PLYP-D3(BJ) against ωB97M-V": {"on_each_member's_sign": {"agree": 5, "disagree": 0}, "on_each_pair's_order": {"agree": 10, "disagree": 0}, "mean_difference": -0.066, "mean_absolute_difference_as_percent_of_the_mean_size": 0.6, "mean_absolute_difference_in_changes_between_members_as_percent_of_their_mean_size": 4.3}, "CCSD(T) against ωB97M-V": {"on_each_member's_sign": {"agree": 5, "disagree": 0}, "on_each_pair's_order": {"agree": 10, "disagree": 0}, "mean_difference": -0.006, "mean_absolute_difference_as_percent_of_the_mean_size": 0.3, "mean_absolute_difference_in_changes_between_members_as_percent_of_their_mean_size": 6.1}}}, {"quantity": "the threshold at 0 K of dissociative attachment, with the electron on what remains, in eV", "methods_and_checks": ["A threshold is the least energy that an electron has to bring for the parts at rest, with no barrier or resonance calculated, and a negative one means that the step gives out energy. Single points in PySCF, in a triple-zeta basis with diffuse functions (quadruple zeta for CCSD(T)), on ωB97X-D3(BJ) structures, with a shared spin–orbit shift and, unless the value is vertical, zero-point energy. A member may never have been made. Each ion has the lowest form that any start reached. Other isomers weren't searched for, and may lie lower. Thresholds of attachment aren't checked against measurements."], "members": [{"member": "e⁻ + TeH(NHMe) → TeH⁻ + NHMe (X = H)", "ωB97M-V": -0.13, "PBE0-D3(BJ)": -0.16, "r²SCAN-D4": -0.3, "B2GP-PLYP-D3(BJ)": -0.08, "CCSD(T)": -0.1}, {"member": "e⁻ + TeMe(NHMe) → TeMe⁻ + NHMe (X = Me)", "ωB97M-V": 0.28, "PBE0-D3(BJ)": 0.26, "r²SCAN-D4": 0.13, "B2GP-PLYP-D3(BJ)": 0.32, "CCSD(T)": 0.3}, {"member": "e⁻ + TeCl(NHMe) → TeCl⁻ + NHMe (X = Cl)", "ωB97M-V": -0.16, "PBE0-D3(BJ)": -0.13, "r²SCAN-D4": -0.22, "B2GP-PLYP-D3(BJ)": -0.08, "CCSD(T)": -0.11}, {"member": "e⁻ + Te(NHMe)2 → Te(NHMe)⁻ + NHMe (X = NHMe, methylamido)", "ωB97M-V": 0.45, "PBE0-D3(BJ)": 0.45, "r²SCAN-D4": 0.31, "B2GP-PLYP-D3(BJ)": 0.5, "CCSD(T)": 0.48}, {"member": "e⁻ + Te(NHMe)(NEtMe) → Te(NEtMe)⁻ + NHMe (X = NEtMe, ethylmethylamido)", "ωB97M-V": 0.33, "PBE0-D3(BJ)": 0.32, "r²SCAN-D4": 0.17, "B2GP-PLYP-D3(BJ)": 0.38, "CCSD(T)": 0.35}], "agreement": {"margin": 0.05, "all methods": {"on_each_member's_sign": {"agree": 5, "disagree": 0}, "on_each_pair's_order": {"agree": 8, "disagree": 0, "too_close_to_tell": 2}}, "PBE0-D3(BJ) against ωB97M-V": {"on_each_member's_sign": {"agree": 5, "disagree": 0}, "on_each_pair's_order": {"agree": 8, "disagree": 0, "too_close_to_tell": 2}, "mean_difference": -0.006, "mean_absolute_difference_as_percent_of_the_mean_size": 6.7, "mean_absolute_difference_in_changes_between_members_as_percent_of_their_mean_size": 8.3}, "r²SCAN-D4 against ωB97M-V": {"on_each_member's_sign": {"agree": 5, "disagree": 0}, "on_each_pair's_order": {"agree": 8, "disagree": 0, "too_close_to_tell": 2}, "mean_difference": -0.136, "mean_absolute_difference_as_percent_of_the_mean_size": 50.4, "mean_absolute_difference_in_changes_between_members_as_percent_of_their_mean_size": 14.3}, "B2GP-PLYP-D3(BJ) against ωB97M-V": {"on_each_member's_sign": {"agree": 5, "disagree": 0}, "on_each_pair's_order": {"agree": 8, "disagree": 0, "too_close_to_tell": 2}, "mean_difference": 0.054, "mean_absolute_difference_as_percent_of_the_mean_size": 20.0, "mean_absolute_difference_in_changes_between_members_as_percent_of_their_mean_size": 4.8}, "CCSD(T) against ωB97M-V": {"on_each_member's_sign": {"agree": 5, "disagree": 0}, "on_each_pair's_order": {"agree": 8, "disagree": 0, "too_close_to_tell": 2}, "mean_difference": 0.03, "mean_absolute_difference_as_percent_of_the_mean_size": 11.1, "mean_absolute_difference_in_changes_between_members_as_percent_of_their_mean_size": 4.2}}}]}